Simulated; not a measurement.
{"formula": "MoO3", "space_group": "Pna2_1", "property": "refractive index and optical absorption", "method": {"name": "r²SCAN by independent particles, moved to HSE06's gap, without excitons, local fields, phonons or spin–orbit coupling", "program": "dft", "known_error": "In our tests on 54 crystals with direct gaps over 1.2 eV, it missed the refractive index measured below the gap by 3% on average, while Abbe numbers were about a quarter too high, and absorption near the edge was often only half the measured."}, "notes": ["The onsets share the error of HSE06's gap. In our tests on 25 oxides of early transition metals to which it gave 2 to 4 eV, HSE06 missed the measured gap, mostly an edge of absorption, by 0.4 eV on average, and was usually too wide.", "Coordinates of k are in the reciprocal axes of the conventional cell.", "The remaining notes are on the crystal's structure and ground state.", "The gap in r²SCAN is typically 20 to 30% too narrow, by our tests."], "structure": {"cell": {"a": 5.587, "b": 5.423, "c": 7.164}, "sites": [["Mo", "4a", 0.0834, 0.006, 0], ["O", "4a", 0.0083, 0.9309, 0.2479], ["O", "4a", 0.1987, 0.2867, 0.4594], ["O", "4a", 0.2512, 0.7711, 0.5362]], "relaxed_in": "r²SCAN", "starting_structure": "a calculated one from the Alexandria database"}, "values": {"refractive_index_at_long_wavelengths": 2.34, "electronic_permittivity": 5.5, "refractive_index_at_589_nm": 2.47, "refractive_index_at_589_nm_by_polarisation": {"along a": 2.31, "along b": 2.51, "along c": 2.59}, "birefringence_at_long_wavelengths": 0.219, "birefringence_at_589_nm": 0.28, "abbe_number": 14, "onset_of_direct_absorption_at_1_per_μm_eV": 3.52, "onset_above_band_gap_eV": 0.44, "onset_of_direct_absorption_at_10_per_μm_eV": 3.89, "direct_absorption_at_589_nm_per_μm": 0, "efficiency_of_an_ideal_solar_cell_0.5_μm_thick_by_direct_absorption_percent": 1.5}, "measured": ["Measured on MoO3 (Pnma): electronic permittivity 5.7.", "Measured on MoO3 (Pnma): refractive index 2.3."], "ground_state": {"method": "r²SCAN", "program": "dft", "energy_above_hull_meV_per_atom": 0, "magnetic_order": "none"}, "notes_on_the_results": {"notes": ["Every transition is moved up by 0.90 eV, which makes the least direct gap 3.13 eV, as in HSE06. The band gap in HSE06 is 3.08 eV, and without phonons nothing is absorbed between the two.", "The transition across r²SCAN's least direct gap, at a point near k = (0.5, 0.5, 0.13), is weak: its Kane energy 2|p|²/m is 0.04 eV, as a mean over polarisations (0.11 along a, 0.02 along b and 0.00 along c). That is summed over the 2 transitions within about 0.03 eV of the lowest. The first transition at that point whose mean Kane energy is 1 eV or more lies 0.74 eV higher.", "Direct absorption that is under 1 per μm, but can still matter in a thick piece, begins at the least direct gap of 3.13 eV.", "Some polarisation reaches 1 per μm at 3.47 eV, and at 3.78 eV all of them do, a spread of 0.31 eV. By axis, it is first reached at 3.56 eV along a, 3.78 eV along b and 3.47 eV along c.", "Up to 10 eV, the mean ε₂, smoothed, has peaks of 10 at 5.7 eV and 5.2 at 9.4 eV.", "Sunlight (AM1.5G) offers 1.5 mA/cm² above the band gap of 3.08 eV, of which a film 500 nm thick on a mirror, with no reflection at its front, absorbs 0.6 by direct transitions. With only the radiative loss of a perfect absorber with that gap, a film's efficiency would be 1.5%."]}, "run_times": {"this_property": ["HSE06 single point with band energies (16 atoms, 54 k-points, bands at 7 k-points): 31 s on 16 vCPUs (AMD EPYC).", "r²SCAN single point with independent-particle optics, 2 runs (16 atoms, 72 k-points): 22 s (1 k-point for the optics, 43 empty bands) and 5.0 min (68 empty bands) on 4 vCPUs (AMD EPYC).", "Together these used 30 vCPU-minutes."]}}